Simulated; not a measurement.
{"formula": "Ti6NiRh", "space_group": "I4/mmm", "property": "optical response and colour of a metal", "method": {"name": "r²SCAN", "program": "dft", "known_error": "In our tests on 21 metals, its reflectance near 633 nm missed the measured one by 4 percentage points in the median, but by 19 to 28 in copper, TiN and AuAl₂, and in an earlier test by 38 in VN."}, "notes": ["The spectrum is that of independent particles, without local fields or spin–orbit coupling. The free electrons' damping isn't calculated, but taken as 0.1 eV. The transitions between bands are smeared by 0.1 eV, and their lifetimes, which would smooth peaks and dips, are left out.", "A reflectance is a flat surface's at normal incidence, and the colour is that of its mirror reflection in daylight. They and ε are means over polarisations. The film is free-standing and has that mean ε, and the sunlight is AM1.5G. The sphere is far smaller than the wavelength, and a value for a range is a mean over photon energy. The dip is the lowest clear local minimum from 390 to 750 nm, and its place is only rough.", "The lowest plasmon is taken as the first energy at which ε₁ rises through zero with an ε₂ under 2, or under 5 if that zero is sharp. The strongest peak of energy loss can lie far higher. Over 8 eV ε₁ often grazes zero, so the plasmon can be many eV wide, and another zero could have counted. Its energy hasn't been tested against measurement."], "structure": {"cell": {"a": 4.298, "c": 13.396}, "sites": [["Ti", "4e", 0, 0, 0.2496], ["Ti", "8g", 0, 0.5, 0.1145], ["Ni", "2a", 0, 0, 0], ["Rh", "2b", 0, 0, 0.5]], "relaxed_in": "r²SCAN", "starting_structure": "a calculated one from the Alexandria database"}, "values": {"unscreened_plasma_energy_of_free_electrons_eV": 3.34, "least_unscreened_plasma_energy_over_polarisations_eV": 2.83, "polarisation_of_plasmon_and_onset": "across c", "lowest_plasmon_eV": 16.1, "interband_onset_eV": null, "reflectance_percent": {"450 nm": 50, "550 nm": 52, "633 nm": 57, "650 nm": 58}, "permittivity_at_633_nm": {"ε1": -3.2, "ε2": 19}, "dip_in_reflectance": {"wavelength_nm": 510, "reflectance_percent": 49}, "interband_ε2": {"0.5 eV": 87, "0.75 eV": 63, "1 eV": 46, "1.25 eV": 41, "1.5 eV": 33, "2 eV": 19, "3 eV": 18, "5 eV": 7.6}, "plasmonic_quality_−ε1/ε2_at_633_nm": 0.17, "colour_CIELAB": {"L*": 78, "a*": 4, "b*": 3, "C*": 5}, "sunlight_absorbed_by_an_opaque_piece_percent": 39, "daylight_through_a_10_nm_film_percent": 25, "width_of_hyperbolic_range_eV": 0.0, "absorption_of_a_small_sphere_in_water_um2_per_um3": {"400 to 700 nm": 14, "700 to 1350 nm": 4.1}, "mean_interband_ε2_from_800_to_2500_nm": 51}, "ground_state": {"method": "r²SCAN", "program": "dft", "energy_above_hull_meV_per_atom": 45, "magnetic_order": "none"}, "notes_on_the_results": {"notes": ["The free electrons' plasma energy is 3.34 eV (3.6 across c and 2.8 along c). The plasmon is given for light polarised across c, where the crystal conducts best. That polarisation's ε₁ first rises through zero at 2.38 eV, but with an ε₂ of 15 that is too damped to count as a plasmon. The lowest zero that is sharp, or has little loss, is the plasmon at 16.10 eV.", "For light polarised across c, the ε₂ of the transitions between bands is already over 1 at 0.3 eV, the lowest energy that is looked at, so no onset is given. A clear window, in which it stays under 1 just above the plasmon, is looked for only where the plasmon lies under 5 eV.", "At 633 nm, by axis, ε is −6.7 + 19i across c and 3.7 + 20i along c. Depending on the polarisation, it reflects 61% across c and 51% along c, a contrast of 10 points.", "The absorption of a small sphere of it in water has no strong, clear peak between 0.5 and 5 eV, but rises to 62 μm² per μm³ by 5 eV. The sphere's plasmon needs ε₁ near −3.5 and a small ε₂.", "From 1.78 eV to 2.38 eV, ε₁ is negative for one polarisation and positive for another, and that is the widest of several such stretches. But to count as hyperbolic it has to be larger in size than ε₂ in both, and no such range is 0.05 eV wide. Within that stretch it comes nearest at 2.00 eV, where ε is −6.4 + 18i across c and 4.2 + 21i along c."]}, "run_times": {"this_property": ["r²SCAN single point with independent-particle optics (8 atoms, 512 k-points, 133 bands, k·p interpolation between the k-points): 91 s on 4 vCPUs (AMD EPYC)."]}}